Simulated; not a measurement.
{"formula": "AgHg2BSe4", "space_group": "I-4", "property": "spin–orbit splittings at the band edges", "method": {"name": "r²SCAN with spin–orbit coupling", "program": "dft", "known_error": "In our tests on 11 semiconductors with no atom heavier than tellurium, r²SCAN's split-off energies were typically 5% under the measured ones (in Carrier and Wei, arXiv:cond-mat/0403409), while its gaps are usually too narrow, and its spin splittings have had only one test against measurement (Sakano et al., arXiv:1205.3005)."}, "notes": ["The bands, and so the gap, were made self-consistent with spin–orbit coupling, with no atom moved.", "The ground state's gap with the coupling is from another run, whose band edges were sought in another way.", "The remaining notes are on the crystal's structure and ground state.", "r²SCAN+rVV10 puts Cu's and Ag's filled d levels too high, so such a compound's gap is typically 0.6 to 1.1 eV too narrow, and can close.", "With spin–orbit coupling a gap in r²SCAN+rVV10 is usually too narrow, so it needn't be nearer the real one than the gap without."], "caution": "Some of these results are doubtful; see the notes after them.", "structure": {"cell": {"a": 5.777, "c": 11.376}, "sites": [["Ag", "2a", 0, 0, 0], ["Hg", "2b", 0, 0, 0.5], ["Hg", "2c", 0, 0.5, 0.25], ["B", "2d", 0, 0.5, 0.75], ["Se", "8g", 0.1994, 0.2916, 0.8583]], "relaxed_in": "r²SCAN+rVV10", "starting_structure": "a calculated one from the Alexandria database"}, "values": {"r²SCAN_gap_without_the_coupling_eV": 0.13, "r²SCAN_gap_with_the_coupling_eV": 0.06, "valence_top_at": "Γ", "conduction_bottom_at": "Γ", "valence_spin_splitting_meV": 8, "valence_spin_splitting_coefficient_α_eV_Å": 1.2, "conduction_spin_splitting_meV": 9, "conduction_spin_splitting_coefficient_α_eV_Å": 1.3}, "ground_state": {"method": "r²SCAN+rVV10", "program": "dft", "energy_above_hull_meV_per_atom": 49, "magnetic_order": "none"}, "notes_on_the_results": {"notes": ["In so narrow a gap the coupling may have inverted the bands, which this calculation doesn't check.", "r²SCAN's gap with the coupling, 0.06 eV, is well under HSE06's with spin–orbit coupling, 0.57, which can make the spin splittings many times too large.", "Without the coupling, the valence edge at Γ has three levels within 294 meV. With it, the second pair of levels there lies 100 meV lower than the first, and the third 416 meV lower. The closest fit to one threefold level has a split-off energy of 233 meV. That doesn't count as a value, since the coupling may have carried them past the other edge.", "Without the coupling, the conduction edge isn't a threefold level that lies clear of the other bands, so it gets no split-off energy.", "Spins at the valence edge: the band's two branches lie 8.2 meV apart. The edge lies 0.003 Å⁻¹ from Γ, where time reversal makes them meet, and 2.3 meV higher than the band there. Near Γ they part by 2αk, with a linear coefficient α of 1.25 eV Å across [0 0 1] and next to nothing along it. The two branches carry next to no spin. What they have is about 2% of a full spin, and its share on one axis, 50%, doesn't count.", "Spins at the conduction edge: the band's two branches lie 8.7 meV apart. The edge lies 0.003 Å⁻¹ from Γ, where time reversal makes them meet, and 1.8 meV lower than the band there. Near Γ they part by 2αk, with a linear coefficient α of 1.33 eV Å across [0 0 1] and next to nothing along it. The spins turn the opposite way to k as k goes round the point, in Dresselhaus's pattern. Their component along any one axis makes up at most 50% of their squared length, with each direction of k weighted by its splitting squared. By the same measure, Rashba's pattern makes up 0%."]}, "run_times": {"this_property": ["r²SCAN single point, 2 runs (8 atoms): 8 s (4×4×4 k-mesh) and 18 s (200 k-points) on 4 vCPUs (AMD EPYC).", "r²SCAN single point with band energies, 3 runs (8 atoms, 128 k-points): from 11 s (bands at 3 k-points) to 29 s (bands at 97 k-points) on 4 vCPUs (AMD EPYC), summing to 53 s.", "r²SCAN+SOC single point with band energies (8 atoms, 75 k-points, with a search for the band edges over many further k-points): 41 s on 16 vCPUs (AMD EPYC).", "Together these used 16 vCPU-minutes."]}}